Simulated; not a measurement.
{"formula": "C13H15CuN3O5", "space_group": "Pc", "property": "electric field gradients and quadrupole couplings", "method": {"name": "r²SCAN+rVV10", "program": "dft", "known_error": "In our tests on 74 crystals, none a known magnet or with a U, 83 quadrupole couplings lay typically 10% from the measured ones, but small ones can be far off, and in four salts with nearly degenerate d orbitals Fe's Mössbauer splittings were mostly 1.6 to 3 times too large."}, "notes": ["The gradients are for atoms at rest. Vzz is the tensor's principal value of largest size. A coupling is the size of eQVzz/h, for the isotope's tabulated quadrupole moment Q (Stone, IAEA, INDC(NDS)-0833, 2021). A site's number counts its element's sites in the structure's order.", "The gradients are those of the magnetic state, whose order, uneven filling of the orbitals or slight distortion can give a site a gradient or an asymmetry that the structure's symmetry forbids. Where it makes a site's atoms differ, the largest is given. An NQR line leaves out the hyperfine field of that order, which would split it.", "Our tests had no ²H, and no ¹⁴N in a molecule. Where water or a CH₃, NH₃ or NH₄ group turns, a measured coupling is an average, and can be far smaller.", "The remaining notes are on the crystal's structure and ground state.", "r²SCAN binds monovalent Cu in oxides too weakly against divalent Cu and the metal, by about 0.1 eV for each Cu atom in our test against measurement. So it makes Cu₂O unstable against CuO and Cu, though the real one is stable.", "Without a U, the gap in r²SCAN+rVV10 of a compound with moments on an open d shell can be several times too narrow.", "r²SCAN+rVV10 can choose the wrong magnetic order, or give one to a crystal that really has none."], "caution": "Some of these results are doubtful; see the notes after them.", "values": {"sites": {"N1": {"Vzz_1e21_V_per_m2": -6.05, "asymmetry": 0.22, "isotope": "14N", "quadrupole_coupling_size_MHz": 2.99, "highest_NQR_line_MHz": 2.41}, "N2": {"Vzz_1e21_V_per_m2": -9.69, "asymmetry": 0.33, "isotope": "14N", "quadrupole_coupling_size_MHz": 4.79, "highest_NQR_line_MHz": 3.99}, "N3": {"Vzz_1e21_V_per_m2": -6.34, "asymmetry": 0.2, "isotope": "14N", "quadrupole_coupling_size_MHz": 3.13, "highest_NQR_line_MHz": 2.51}, "H1": {"Vzz_1e21_V_per_m2": 2.89, "asymmetry": 0.03, "isotope": "2H", "quadrupole_coupling_size_MHz": 0.199, "highest_NQR_line_MHz": 0.151}, "H2": {"Vzz_1e21_V_per_m2": 2.76, "asymmetry": 0.03, "isotope": "2H", "quadrupole_coupling_size_MHz": 0.191, "highest_NQR_line_MHz": 0.144}, "H3": {"Vzz_1e21_V_per_m2": 2.77, "asymmetry": 0.09, "isotope": "2H", "quadrupole_coupling_size_MHz": 0.192, "highest_NQR_line_MHz": 0.148}, "H4": {"Vzz_1e21_V_per_m2": 2.69, "asymmetry": 0.05, "isotope": "2H", "quadrupole_coupling_size_MHz": 0.186, "highest_NQR_line_MHz": 0.142}, "H5": {"Vzz_1e21_V_per_m2": 2.86, "asymmetry": 0.05, "isotope": "2H", "quadrupole_coupling_size_MHz": 0.198, "highest_NQR_line_MHz": 0.151}, "H6": {"Vzz_1e21_V_per_m2": 2.57, "asymmetry": 0.08, "isotope": "2H", "quadrupole_coupling_size_MHz": 0.177, "highest_NQR_line_MHz": 0.137}, "H7": {"Vzz_1e21_V_per_m2": 2.75, "asymmetry": 0.02, "isotope": "2H", "quadrupole_coupling_size_MHz": 0.19, "highest_NQR_line_MHz": 0.144}, "H8": {"Vzz_1e21_V_per_m2": 2.79, "asymmetry": 0.08, "isotope": "2H", "quadrupole_coupling_size_MHz": 0.193, "highest_NQR_line_MHz": 0.149}, "H9": {"Vzz_1e21_V_per_m2": 2.87, "asymmetry": 0.03, "isotope": "2H", "quadrupole_coupling_size_MHz": 0.198, "highest_NQR_line_MHz": 0.15}, "H10": {"Vzz_1e21_V_per_m2": 2.58, "asymmetry": 0.06, "isotope": "2H", "quadrupole_coupling_size_MHz": 0.178, "highest_NQR_line_MHz": 0.137}, "H11": {"Vzz_1e21_V_per_m2": 2.8, "asymmetry": 0.02, "isotope": "2H", "quadrupole_coupling_size_MHz": 0.194, "highest_NQR_line_MHz": 0.146}, "H12": {"Vzz_1e21_V_per_m2": 3.45, "asymmetry": 0.1, "isotope": "2H", "quadrupole_coupling_size_MHz": 0.238, "highest_NQR_line_MHz": 0.184}, "H13": {"Vzz_1e21_V_per_m2": 2.91, "asymmetry": 0.13, "isotope": "2H", "quadrupole_coupling_size_MHz": 0.201, "highest_NQR_line_MHz": 0.157}, "H14": {"Vzz_1e21_V_per_m2": 2.81, "asymmetry": 0.03, "isotope": "2H", "quadrupole_coupling_size_MHz": 0.194, "highest_NQR_line_MHz": 0.147}, "H15": {"Vzz_1e21_V_per_m2": 2.57, "asymmetry": 0.07, "isotope": "2H", "quadrupole_coupling_size_MHz": 0.178, "highest_NQR_line_MHz": 0.136}, "Cu": {"Vzz_1e21_V_per_m2": -10.6, "asymmetry": 0.21, "Vzz_axis": "at 80° to its shortest bond (to O)", "isotope": "63Cu", "quadrupole_coupling_size_MHz": 56.7, "highest_NQR_line_MHz": 28.5}, "C1": {"Vzz_1e21_V_per_m2": 3.45, "asymmetry": 0.95}, "C2": {"Vzz_1e21_V_per_m2": 3.86, "asymmetry": 0.71}, "C3": {"Vzz_1e21_V_per_m2": 2.48, "asymmetry": 0.41}, "C4": {"Vzz_1e21_V_per_m2": 3.99, "asymmetry": 0.52}, "C5": {"Vzz_1e21_V_per_m2": 3.91, "asymmetry": 0.13}, "C6": {"Vzz_1e21_V_per_m2": 2.44, "asymmetry": 0.46}, "C7": {"Vzz_1e21_V_per_m2": 2.99, "asymmetry": 0.08}, "C8": {"Vzz_1e21_V_per_m2": 2.94, "asymmetry": 0.8}, "C9": {"Vzz_1e21_V_per_m2": 3.28, "asymmetry": 0.92}, "C10": {"Vzz_1e21_V_per_m2": 0.7, "asymmetry": 0.63}, "C11": {"Vzz_1e21_V_per_m2": 3.92, "asymmetry": 0.43}, "C12": {"Vzz_1e21_V_per_m2": 4.01, "asymmetry": 0.52}, "C13": {"Vzz_1e21_V_per_m2": 0.78, "asymmetry": 0.8}, "O1": {"Vzz_1e21_V_per_m2": -13.1, "asymmetry": 0.48, "isotope": "17O", "quadrupole_coupling_size_MHz": 8.12, "highest_NQR_line_MHz": 2.34}, "O2": {"Vzz_1e21_V_per_m2": 9.71, "asymmetry": 0.72, "isotope": "17O", "quadrupole_coupling_size_MHz": 6.01, "highest_NQR_line_MHz": 1.67}, "O3": {"Vzz_1e21_V_per_m2": -12.0, "asymmetry": 0.9, "isotope": "17O", "quadrupole_coupling_size_MHz": 7.42, "highest_NQR_line_MHz": 2.0}, "O4": {"Vzz_1e21_V_per_m2": 10.7, "asymmetry": 0.7, "isotope": "17O", "quadrupole_coupling_size_MHz": 6.64, "highest_NQR_line_MHz": 1.84}, "O5": {"Vzz_1e21_V_per_m2": -13.2, "asymmetry": 0.38, "isotope": "17O", "quadrupole_coupling_size_MHz": 8.19, "highest_NQR_line_MHz": 2.39}}}, "structure": {"cell": {"a": 8.845, "b": 7.796, "c": 10.399, "beta": 103.75}, "sites": [["N", "2a", 0, 0.0941, 0], ["N", "2a", 0.1946, 0.2425, 0.9236], ["N", "2a", 0.5784, 0.1162, 0.4353], ["H", "2a", -0.0513, 0.3961, 0.13], ["H", "2a", 0.078, 0.4527, 0.7262], ["H", "2a", 0.0416, 0.0303, 0.1971], ["H", "2a", 0.1501, 0.2564, 0.383], ["H", "2a", 0.3265, 0.2505, 0.6088], ["H", "2a", 0.3995, 0.2983, 0.0609], ["H", "2a", 0.4346, 0.4245, 0.8375], ["H", "2a", 0.538, 0.0824, 0.2338], ["H", "2a", 0.594, 0.4441, 0.4108], ["H", "2a", 0.6048, 0.1638, 0.6349], ["H", "2a", 0.5873, 0.4583, 0.7545], ["H", "2a", 0.7667, 0.1847, 0.1897], ["H", "2a", 0.8738, 0.2502, 0.3249], ["H", "2a", 0.883, 0.4567, 0.7364], ["H", "2a", 0.9763, 0.1766, 0.8077], ["Cu", "2a", 0.7923, 0.0204, 0.4575], ["C", "2a", 0.0543, 0.1723, 0.9056], ["C", "2a", 0.0894, 0.0928, 0.1229], ["C", "2a", 0.2349, 0.17, 0.1528], ["C", "2a", 0.2843, 0.2414, 0.0465], ["C", "2a", 0.2703, 0.2156, 0.3971], ["C", "2a", 0.3306, 0.1702, 0.2891], ["C", "2a", 0.3684, 0.2133, 0.523], ["C", "2a", 0.4859, 0.1207, 0.3137], ["C", "2a", 0.5227, 0.1639, 0.5389], ["C", "2a", 0.5603, 0.4416, 0.8507], ["C", "2a", 0.6418, 0.2883, 0.9245], ["C", "2a", 0.9216, 0.3475, 0.5566], ["C", "2a", 0.9587, 0.474, 0.6689], ["O", "2a", 0.6439, 0.2701, 0.0442], ["O", "2a", 0.7021, 0.1822, 0.8571], ["O", "2a", 0.8367, 0.1458, 0.2722], ["O", "2a", 0.8728, 0.2005, 0.5852], ["O", "2a", 0.9411, 0.3891, 0.4459]], "relaxed_in": "r²SCAN+rVV10", "starting_structure": "a measured one from the Crystallography Open Database"}, "ground_state": {"method": "r²SCAN+rVV10", "program": "dft", "energy_above_hull_meV_per_atom": 196, "magnetic_order": "antiferromagnetic", "kind_of_order_is_decided_in_this_method": false}, "notes_on_the_results": {"notes": ["By Löwdin's projections, Cu's d orbitals hold 9.32 electrons, and dxy + dx²−y² − (dxz + dyz)/2 − dz² is −0.58, with z along the axis of Vzz. These counts move charge from anions to cations, so they compare only between sites with like neighbours, and to about 0.03 electron. A positive imbalance makes Vzz more positive, but uneven p orbitals, which aren't counted, often outweigh it.", "Where the asymmetry is near 1, Vzz's sign and axis say little.", "The remaining notes are on the crystal's structure and ground state.", "Its volume ends 6% smaller than in the measured structure from which it began. The calculation leaves out thermal and zero-point expansion.", "The magnetic order is undecided, since the lowest states are too close to rank with confidence.", "The gap depends on the order: in r²SCAN+rVV10 and on the same k-points, another state, with a net moment of 1.0 μB per formula unit, has a gap that is 0.06 eV narrower."]}, "run_times": {"this_property": ["r²SCAN+rVV10 single point with electric field gradients (74 atoms, 60 k-points, spin-polarised): 3.5 min on 16 vCPUs (AMD EPYC).", "r²SCAN+rVV10 single point (74 atoms, 60 k-points, spin-polarised): 4.7 min on 16 vCPUs (AMD EPYC).", "Together these used 2.2 vCPU-hours."]}}